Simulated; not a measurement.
{"formula": "In6SnTe10", "space_group": "C2", "property": "electric field gradients and quadrupole couplings", "method": {"name": "r²SCAN+rVV10", "program": "dft", "known_error": "In our tests on 74 crystals, 83 quadrupole couplings of various elements lay typically 10% from the measured ones, and within 25% four times in five, though small ones can be far off."}, "notes": ["The gradients are for atoms at rest. Vzz is the tensor's principal value of largest size. A coupling is the size of eQVzz/h, for the isotope's tabulated quadrupole moment Q (Stone, IAEA, INDC(NDS)-0833, 2021). A site's number counts its element's sites in the structure's order.", "Spin–orbit coupling is left out, which can move the gradients at and beside In, Sn and Te. In our tests it moved some heavy elements' by next to nothing, and Bi's in Bi₂Se₃ by over half.", "The remaining notes are on the crystal's structure and ground state.", "Without spin–orbit coupling, a narrow gap in r²SCAN+rVV10 of a compound of Sb, Te, Hg or Tl can be too wide as well as too narrow.", "With spin–orbit coupling a gap in r²SCAN+rVV10 is usually too narrow, so it needn't be nearer the real one than the gap without."], "caution": "Some of these results are doubtful; see the notes after them.", "structure": {"cell": {"a": 15.254, "b": 15.056, "c": 10.654, "beta": 90.38}, "sites": [["In", "4c", 0.0378, 0, 0.3295], ["In", "4c", 0.0424, 0.5184, 0.8251], ["In", "4c", 0.1388, 0.206, 0.5749], ["In", "4c", 0.2115, 0.5865, 0.1216], ["In", "4c", 0.2182, 0.8675, 0.1582], ["In", "4c", 0.2476, 0.6368, 0.7472], ["Sn", "4c", 0.1369, 0.3524, 0.2506], ["Te", "2a", 0, 0.3882, 0], ["Te", "2b", 0, 0.316, 0.5], ["Te", "4c", 0.0578, 0.8257, 0.2593], ["Te", "4c", 0.084, 0.1301, 0.1574], ["Te", "4c", 0.1042, 0.5492, 0.3296], ["Te", "4c", 0.1163, 0.6748, 0.9303], ["Te", "4c", 0.132, 0.0202, 0.5651], ["Te", "4c", 0.1625, 0.222, 0.8382], ["Te", "4c", 0.1821, 0.47, 0.666], ["Te", "4c", 0.2029, 0.9237, 0.9066], ["Te", "4c", 0.2214, 0.7718, 0.5695]], "relaxed_in": "r²SCAN+rVV10", "starting_structure": "a guess, made by putting other elements into another crystal's structure, and relaxing or resizing it with learned potentials"}, "values": {"sites": {"In1": {"Vzz_1e21_V_per_m2": 9.03, "asymmetry": 0.94, "Vzz_axis": "at 86° to its shortest bond (to Te)", "isotope": "115In", "quadrupole_coupling_size_MHz": 169, "highest_NQR_line_MHz": 26.0}, "In2": {"Vzz_1e21_V_per_m2": 4.51, "asymmetry": 0.32, "Vzz_axis": "at 84° to its shortest bond (to Te)", "isotope": "115In", "quadrupole_coupling_size_MHz": 84.2, "highest_NQR_line_MHz": 13.9}, "In3": {"Vzz_1e21_V_per_m2": 4.05, "asymmetry": 0.87, "Vzz_axis": "at 56° to its shortest bond (to Te)", "isotope": "115In", "quadrupole_coupling_size_MHz": 75.5, "highest_NQR_line_MHz": 11.8}, "In4": {"Vzz_1e21_V_per_m2": 4.22, "asymmetry": 0.88, "Vzz_axis": "at 84° to its shortest bond (to Te)", "isotope": "115In", "quadrupole_coupling_size_MHz": 78.8, "highest_NQR_line_MHz": 12.3}, "In5": {"Vzz_1e21_V_per_m2": 7.51, "asymmetry": 0.93, "Vzz_axis": "at 85° to its shortest bond (to Te)", "isotope": "115In", "quadrupole_coupling_size_MHz": 140, "highest_NQR_line_MHz": 21.7}, "In6": {"Vzz_1e21_V_per_m2": 6.96, "asymmetry": 0.86, "Vzz_axis": "at 90° to its shortest bond (to Te)", "isotope": "115In", "quadrupole_coupling_size_MHz": 130, "highest_NQR_line_MHz": 20.3}, "Sn": {"Vzz_1e21_V_per_m2": 2.89, "asymmetry": 0.53}, "Te1": {"Vzz_1e21_V_per_m2": -33.5, "asymmetry": 0.26}, "Te2": {"Vzz_1e21_V_per_m2": -23.5, "asymmetry": 0.74}, "Te3": {"Vzz_1e21_V_per_m2": -53.3, "asymmetry": 0.12}, "Te4": {"Vzz_1e21_V_per_m2": -43.5, "asymmetry": 0.24}, "Te5": {"Vzz_1e21_V_per_m2": -16.3, "asymmetry": 0.57}, "Te6": {"Vzz_1e21_V_per_m2": -8.62, "asymmetry": 0.55}, "Te7": {"Vzz_1e21_V_per_m2": -12.5, "asymmetry": 0.76}, "Te8": {"Vzz_1e21_V_per_m2": -14.6, "asymmetry": 0.35}, "Te9": {"Vzz_1e21_V_per_m2": -9.12, "asymmetry": 0.45}, "Te10": {"Vzz_1e21_V_per_m2": -24.6, "asymmetry": 0.65}, "Te11": {"Vzz_1e21_V_per_m2": -18.3, "asymmetry": 0.41}}}, "ground_state": {"method": "r²SCAN+rVV10", "program": "dft", "energy_above_hull_meV_per_atom": 0, "magnetic_order": "none"}, "notes_on_the_results": {"notes": ["By Löwdin's projections, In1's p orbital along the axis of Vzz holds 0.54 electrons, and the two across it 0.59 each on average; In5's p orbital along the axis of Vzz holds 0.53 electrons, and the two across it 0.60 each on average; In6's p orbital along the axis of Vzz holds 0.55 electrons, and the two across it 0.60 each on average. These counts move charge from anions to cations, so they compare only between sites with like neighbours, and to about 0.03 electron. In our tests an imbalance of under 0.2 electron followed the gradient poorly.", "Where the asymmetry is near 1, Vzz's sign and axis say little.", "The remaining notes are on the crystal's structure and ground state.", "The ground state's band edges weren't searched for again with spin–orbit coupling, so its gap with that may be too wide."]}, "run_times": {"this_property": ["r²SCAN+rVV10 single point with electric field gradients (34 atoms, 32 k-points): 87 s on 16 vCPUs (Intel Xeon).", "r²SCAN+rVV10 single point (34 atoms, 32 k-points): 2.1 min on 16 vCPUs (Intel Xeon).", "Together these used 57 vCPU-minutes."]}}